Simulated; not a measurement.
{"formula": "Sr2AuIn", "space_group": "P4/mmm", "property": "orbital make-up of the electronic states", "method": {"name": "r²SCAN, with Löwdin's projections of the states", "program": "our DFT code", "known_error": "In our tests on 61 crystals, our DFT code and VASP agreed within 0.05 eV on a centre and 1 point on a share nine times in ten, but another choice of orbitals often changes a share by 10 to 60% of itself, and typically moves a centre by 0.1 eV, or by 0.3 for an early metal's d and 0.7 for a metal's p."}, "notes": ["Our DFT code projects the states on free atoms' orbitals, made orthogonal by Löwdin's method, and our own script averages over energy, so counts and shares are approximate.", "A shell's centre is the mean energy of the middle 80% of its filled states, over all its element's atoms, and its marks are the means around their 10% and 90% points. Its count includes its share of the bonds, so a formally empty shell has one too.", "Energies are from the Fermi level, and states are counted down to −12 eV, or −17 for In 5s and In 5p. A shell may have gaps between its marks, so its centre is a mean and needn't be a level. Weight in a distant band can pull a mark far out, and the centre too.", "Densities of states are of both spins, and are converged to about 5%, except beside narrow peaks and in dips. Those at the Fermi level are averaged over about 0.1 eV, so beside a steep edge they take in its tail.", "The rest of the states lies in shells that aren't named, such as most elements' outer s, or in no orbital, as between the atoms. Most metals' empty p shells aren't projected on, so their neighbours' counts and shares take in part of that weight.", "The empty d shell of Sr is projected on for the shares, and not for the counts.", "The d shell of Sr is wide enough to take in part of the neighbours' states, so its weight at the Fermi level can be too high.", "These states are calculated without spin–orbit coupling, which would split Au 5d and In 5p."], "values": {"filled_shells": {"Au 5d": {"electrons_per_atom": 9.9, "centre_eV": -4.38, "lower_mark_eV": -4.7, "upper_mark_eV": -4.0}, "In 5s": {"electrons_per_atom": 1.6, "centre_eV": -5.06, "lower_mark_eV": -6.3, "upper_mark_eV": -2.8}, "In 5p": {"electrons_per_atom": 2.8, "centre_eV": -1.11, "lower_mark_eV": -3.7, "upper_mark_eV": -0.2}}, "states_at_the_fermi_level_per_eV_per_atom": 0.66, "mean_states_per_eV_per_atom_in_ranges_from_the_fermi_level": {"−1.5 to 0 eV": 0.55, "−0.3 to 0 eV": 0.66, "0 to 0.3 eV": 0.61, "0 to 1.5 eV": 0.48}, "shares_at_the_fermi_level_percent": {"Sr 4d": 47, "In 5p": 32, "Au 5d": 2, "In 5s": 2, "the rest": 17}, "states_at_the_fermi_level_per_eV_per_atom_of_its_element": {"Sr 4d": 0.62, "Au 5d": 0.055, "In 5s": 0.043, "In 5p": 0.85}}, "structure": {"cell": {"a": 3.829, "c": 8.319}, "sites": [["Sr", "2g", 0, 0, 0.2291], ["Au", "1c", 0.5, 0.5, 0], ["In", "1d", 0.5, 0.5, 0.5]], "relaxed_in": "r²SCAN", "starting_structure": "a calculated one from the Alexandria database"}, "ground_state": {"method": "r²SCAN", "program": "our DFT code", "energy_above_hull_meV_per_atom": 58, "magnetic_order": "none"}, "notes_on_the_results": {"notes": ["Within 1.5 eV of the Fermi level the density of states, per eV and atom and averaged over about 0.1 eV, is highest (0.76) at −0.50 eV. Within 1.5 eV of the Fermi level it is lowest (0.28) at the lower end of that range."]}, "run_times": {"this_property": ["Our DFT code, r²SCAN single point with density of states, 2 runs (4 atoms, 405 k-points, 2,312-point k-mesh for the density of states): 24 s each on 4 vCPUs (AMD EPYC).", "Of these, the runs added for the analysis of the shells (methods run: r²SCAN) used 96 vCPU-seconds.", "Of these, the runs added for the analysis of the Fermi level (methods run: r²SCAN) used 96 vCPU-seconds.", "A calculation may also rest on runs that weren't added for it."]}}